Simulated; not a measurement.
{"formula": "Ag2NiF8", "space_group": "P2_1/c", "property": "band gap", "method": {"name": "HSE06, without phonons or spin–orbit coupling", "program": "dft", "known_error": "In our tests on 44 magnetic insulators of 3d metals, HSE06 missed the measured gap, mostly an edge of absorption, by 0.7 eV on average, and was usually too wide."}, "notes": ["Coordinates of k are in the reciprocal axes of the conventional cell.", "The remaining notes are on the crystal's structure and ground state.", "r²SCAN+U can choose the wrong magnetic order, or give one to a crystal that really has none."], "structure": {"cell": {"a": 5.448, "b": 5.162, "c": 10.871, "beta": 108.79}, "sites": [["Ag", "4e", 0.3591, 0.2249, 0.3259], ["Ni", "2a", 0, 0, 0], ["F", "4e", 0.0551, 0.1387, 0.1788], ["F", "4e", 0.1555, 0.1986, 0.4436], ["F", "4e", 0.3332, 0.6902, 0.5295], ["F", "4e", 0.4396, 0.7341, 0.2886]], "relaxed_in": "r²SCAN+U (U = 2.4 eV on Ni)", "starting_structure": "a guess, made by putting other elements into another crystal's structure, and relaxing or resizing it with learned potentials"}, "values": {"band_gap_eV": 2.3, "gap_type": "direct", "valence_top_at": "zone-boundary point k = (0.5, 0, 0)", "conduction_bottom_at": "zone-boundary point k = (0.5, 0, 0)", "least_direct_gap_eV": 2.3, "sizes_of_the_largest_moments_within_atomic_spheres_μB": {"Ni": 1.74}}, "ground_state": {"method": "r²SCAN+U", "program": "dft", "energy_above_hull_meV_per_atom": 0, "band_gap_eV": 1.21, "magnetic_order": "antiferromagnetic"}, "notes_on_the_results": {"notes": ["The valence bands are as high at the zone-boundary point k = (0.5, 0.5, −0.5), to within 0.01 eV."]}, "run_times": {"this_property": ["HSE06 single point with band energies (22 atoms, 24 k-points, bands at 5 k-points, spin-polarised): 81 s on 16 vCPUs (AMD EPYC)."]}}